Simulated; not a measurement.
{"formula": "C21H14N2O2", "space_group": "P-1", "property": "band gap", "method": {"name": "HSE06, without phonons or spin–orbit coupling, but for the values that name the coupling", "program": "dft", "known_error": ""}, "notes": ["Coordinates of k are in the reciprocal axes of the conventional cell."], "values": {"band_gap_eV": 1.83, "gap_type": "indirect", "valence_top_at": "zone-boundary point k = (0.5, 0.5, 0)", "conduction_bottom_at": "zone-boundary point k = (0.5, 0.5, 0.5)", "least_direct_gap_eV": 1.88, "least_direct_gap_at": "zone-boundary point k = (0.5, 0.5, 0.5)", "band_gap_with_spin_orbit_eV": 1.83}, "structure": {"cell": {"a": 8.212, "b": 8.629, "c": 11.226, "alpha": 76.77, "beta": 83.88, "gamma": 75.1}, "sites": [["C", "2i", -0.0045, 0.2876, 0.0636], ["C", "2i", 0.0427, 0.7202, 0.8115], ["C", "2i", 0.0783, 0.2906, 0.2603], ["C", "2i", 0.1525, 0.3047, 0.0099], ["C", "2i", 0.1665, 0.7045, 0.4155], ["C", "2i", 0.1844, 0.862, 0.384], ["C", "2i", 0.2225, 0.4349, 0.5516], ["C", "2i", 0.2356, 0.3152, 0.208], ["C", "2i", 0.2493, 0.5923, 0.5168], ["C", "2i", 0.2719, 0.3193, 0.082], ["C", "2i", 0.2872, 0.9134, 0.4529], ["C", "2i", 0.2708, 0.1609, 0.682], ["C", "2i", 0.3004, 0.3208, 0.6502], ["C", "2i", 0.3603, 0.6412, 0.5842], ["C", "2i", 0.3738, 0.8066, 0.5487], ["C", "2i", 0.3551, 0.0446, 0.7734], ["C", "2i", 0.4171, 0.3638, 0.7165], ["C", "2i", 0.4338, 0.4407, 0.2471], ["C", "2i", 0.4458, 0.525, 0.6833], ["C", "2i", 0.4943, 0.763, 0.1918], ["C", "2i", 0.475, 0.0837, 0.8355], ["H", "2i", 0.0522, 0.2826, 0.3578], ["H", "2i", 0.0907, 0.6616, 0.3626], ["H", "2i", 0.1221, 0.9465, 0.3059], ["H", "2i", 0.1654, 0.7344, 0.7725], ["H", "2i", 0.1403, 0.3996, 0.4987], ["H", "2i", 0.178, 0.3085, 0.9129], ["H", "2i", 0.1816, 0.133, 0.6304], ["H", "2i", 0.3011, 0.0387, 0.428], ["H", "2i", 0.3332, 0.9224, 0.7978], ["H", "2i", 0.3952, 0.3318, 0.0419], ["H", "2i", 0.3971, 0.7427, 0.1438], ["H", "2i", 0.4088, 0.5219, 0.1575], ["H", "2i", 0.4548, 0.8479, 0.5978], ["H", "2i", 0.4533, 1.0103, 0.0952], ["O", "2i", 0.0959, 0.724, 0.1205], ["O", "2i", 0.2777, 0.7118, 0.9659], ["N", "2i", 0.1332, 0.7175, 0.0124], ["N", "2i", 0.3484, 0.3307, 0.2852]], "relaxed_in": "r²SCAN+rVV10", "starting_structure": "a measured one from the Crystallography Open Database"}, "ground_state": {"method": "r²SCAN+rVV10", "program": "dft", "energy_above_hull_meV_per_atom": 289, "band_gap_eV": 1.3, "magnetic_order": "none"}, "notes_on_the_results": {"notes": ["At their nearest, the two edges' k-points lie 0.29 Å⁻¹ apart.", "Spin–orbit coupling doesn't change the gap in r²SCAN on this structure, and so is taken not to change HSE06's.", "The remaining notes are on the crystal's structure and ground state.", "Its volume ends 7% smaller than in the measured structure from which it began. The calculation leaves out thermal and zero-point expansion."]}, "run_times": {"this_property": ["HSE06 single point with band energies (78 atoms, 12 k-points, bands at 7 k-points): 34 s on 32 vCPUs (Intel Xeon).", "r²SCAN single point, 2 runs (78 atoms): 8 s (18 k-points) and 17 s (60 k-points) on 16 vCPUs (AMD EPYC).", "r²SCAN single point with band energies, 3 runs (78 atoms, 18 k-points): from 14 s (bands at 30 k-points) to 35 s (bands at 95 k-points) on 16 vCPUs (AMD EPYC), summing to 74 s.", "r²SCAN+SOC single point with band energies (78 atoms, 18 k-points, with a search for the band edges over many further k-points): 38 s on 16 vCPUs (AMD EPYC).", "Together these used 55 vCPU-minutes.", "Of these, the runs added for a study of the band edges with spin–orbit coupling (methods run: r²SCAN, r²SCAN+SOC) used 37 vCPU-minutes.", "A calculation may also rest on runs that weren't added for it."]}}